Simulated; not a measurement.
{"title": "Si(SiH₃)₄(g) → Si(SiH₃)₃* + SiH₃*, at two bonded surface atoms (bare Si and bare Si) on otherwise H-covered Si(110)", "sort": "dissociative adsorption", "process": "epitaxy on Si from the vapour, or its doping, pretreatment or contamination", "equation": "Si(SiH₃)₄(g) → Si(SiH₃)₃* + SiH₃*", "surface": "H-covered Si(110): unreconstructed. Each dangling bond bears H, except at the reacting site. The site is two bonded surface atoms (Si and Si), which are bare. What it costs to uncover a site isn't counted. In the equation, * marks a group on the surface.", "molecules": ["neopentasilane"], "series": [{"series": "dissociative adsorption, as the reaction changes (crystal: Si; face: (110); cover of the other sites: H; at two bonded surface atoms (bare Si and bare Si))", "what_changes": "the reaction", "here": "Si(SiH₃)₄(g) → Si(SiH₃)₃* + SiH₃*"}, {"series": "dissociative adsorption, as the face changes (reaction: Si(SiH₃)₄(g) → Si(SiH₃)₃* + SiH₃*; crystal: Si; cover of the other sites: H)", "what_changes": "the face", "here": "(110), at two bonded surface atoms (bare Si and bare Si)"}, {"series": "dissociative adsorption, as the crystal changes (reaction: Si(SiH₃)₄(g) → Si(SiH₃)₃* + SiH₃*; face: (110); cover of the other sites: H; site: two bonded surface atoms)", "what_changes": "the crystal", "here": "Si, at two bonded surface atoms (bare Si and bare Si)"}], "method": {"slab": "The slab has 5 atomic layers, and was built at the bulk's r²SCAN+rVV10 lattice constants. Its lowest layer is held, as is the underside's ending of H. The top's reconstruction and cover were chosen, and weren't tested against others. For this record DFT relaxed all but the 24 held atoms of the slab's 82 (Si₆₀H₂₂), in a periodic cell of 11.53 by 10.87 Å at 90° (1.25 nm²) that is 30 Å high. Any DFT that went into making the slab beforehand, as for its lattice constants, was done in our DFT code, another plane-wave PAW code.", "dft": "Plane-wave PAW DFT in VASP 6.6.1, with a cutoff of 500 eV, a 2×2 mesh of k-points shifted from Γ by 0.5 and 0.5 of a step, Gaussian smearing of 0.02 eV and a dipole correction. Each gas is one molecule in a box, at the same cutoff. The PAW datasets are VASP's H_GW and Si, whose projectors are applied in real space on slabs. Structures were converged on r²SCAN+rVV10's own forces, to 0.03 eV/Å unless a doubt says otherwise, by our optimiser, in which a learned potential only chooses the next point. Each energy is then a single point from a fresh start, with its total moment held at a whole number. Where a closed shell on a slab had orbitals that polarise easily, or a narrow gap, a start with opposed moments was tried too, and a triplet if that won, if the gap was narrow or, in r²SCAN+rVV10, if one atom had filled and empty levels close together. A molecule with a small gap was tried at other total moments. Other methods began from r²SCAN+rVV10's moments, and on a slab kept an open shell's total. The lowest state is given, and that search can miss a lower one. The values in HSE06-D3(BJ), rev-vdW-DF2 and RPBE are such single points on r²SCAN+rVV10's structures, and not those methods' own minima or saddles. RPBE has no dispersion term, so can put a state that dispersion binds, as it does a large adsorbed molecule, far too high. Short launches in RPBE start each run, seed its spins, and print the charges of r²SCAN+rVV10's orbitals, which they then hold still. Their energies and forces, of which VASP can warn, aren't used.", "search": "Paths were searched with the potential PET-MAD (PET-MAD-S 1.6, learned from r²SCAN without spin), with D3(BJ) added. From 2 choices of reacting atoms it relaxed 421 poses with the bonds half made, tried to climb from 57 of them to saddles, and drove the bonds from 30 other starts, and found 14 paths, repeats included. 4 of the lowest paths were then tried in DFT. The record gives one that runs downhill from the gas if there is one, and otherwise the lowest, preferring those without side reactions. Each saddle has a negative curvature in DFT, and was followed down on both sides. A lower path, or another reaction altogether, may exist. Any barrier between the gas and the path's start wasn't searched for in DFT.", "clusters": "A value “on a cluster” is the slab's in HSE06-D3(BJ), plus the named method's less HSE06-D3(BJ)'s on H24Si11, which is cut from each structure around the reacting atoms, with H on its 10 cut bonds. A gas is its own cluster. Those runs are PySCF's, all-electron and scalar-relativistic (X2C), with density fitting and no counterpoise correction. The functionals are in x2c-TZVPPall with added diffuse functions, and the VV10 and rVV10 terms are evaluated on densities that were converged without them. Whatever the cluster leaves out, such as most of a molecule's binding by dispersion, stays the hybrid's. As a test of the cut, the change from r²SCAN+rVV10 to HSE06-D3(BJ) in the barrier differs by 0.02 eV between cluster and slab, or 3% of that value. In six other cases, ωB97M-V's values on a cluster lay a mean 0.07 eV (6%) from its values on the whole slab in our DFT code, mostly binding more, and 0.19 eV (25%) for one adsorption.", "zero_point_terms": "They are harmonic, from the vibrations of 15 atoms at and around the reacting bonds, with all the others held. Each is for r²SCAN+rVV10's own states, and needn't suit a method whose value is between others. None is given for a value whose free molecule isn't wholly among those atoms. DFT's are from central differences of 0.03 Å, which soften the turning of an X–H, so that a free H₂'s or HF's reads up to about 200i cm⁻¹. "}, "known_errors": ["This sort of step missed our check against measurements. Against 3 measured activation energies of hydrides' and HCl's sticking on Si(001) and Ge(001), with zero-point terms added and the lowest of our mechanisms for each, r²SCAN+rVV10 was off by 0.33 eV on average (98% of their mean size), and too low in each. On the same structures the error was 0.26 eV (77%) in HSE06-D3(BJ), 0.21 eV (62%) in rev-vdW-DF2, 0.19 eV (57%) in RPBE. An apparent activation energy of sticking is only a rough measure of the saddle's energy from the gas. These checks, and any counts of repeated searches, are from calculations in our DFT code, another code. On our DFT code's structures for 81 cases, VASP's barriers and energies differed from that code's by a mean 0.016 eV in r²SCAN+rVV10 (1.4% of their mean size), by 0.009 eV or less in HSE06-D3(BJ) and RPBE (under 1%), and by 0.031 eV in rev-vdW-DF2 (3%). In the 38 quickest of 64 cases that were repeated whole, r²SCAN+rVV10's values differed by a median 0.013 eV (1%). But three of those searches ended with another path or site, and had values up to fourfold, or 1.5 eV, apart.", "In 94 random steps of this kind, a second search with two to four times the tries found a path more than 0.1 eV lower, or one with no barrier, in 6, where barriers averaged 1.0 eV. Six slower ones hadn't ended, and neither search can find a mechanism that wasn't among its routes.", "In our DFT code, a finer k-mesh moved barriers and reaction energies by under 0.01 eV on average (under 1%), and by 0.17 eV at most.", "Energies are electronic ones, extrapolated to no smearing, with no zero-point, thermal or entropy terms and no spin–orbit coupling. They hold for this slab and coverage, and the slab's size wasn't varied for this case."], "reacting_bonds": {"site_and_mechanism": "Si(SiH₃)₃ goes to a surface Si atom and SiH₃ to the other", "bonds_to_form": ["Si83–Si5", "Si84–Si2"], "bonds_to_break": ["Si83–Si84"]}, "outcome": "One saddle was found on the path.", "values": [{"quantity": "barrier", "definition": "The energy of the saddle less that of the path's start.", "eV": {"r²SCAN+rVV10": 0.58, "HSE06-D3(BJ)": 0.61, "rev-vdW-DF2": 0.59, "RPBE": 0.83, "ωB97M-V on a cluster": 0.86}, "agreement": "The slab's 3 methods with dispersion span 0.03 eV, or 5% of r²SCAN+rVV10's value.", "zero_point_term_to_add_eV": {"r²SCAN+rVV10": -0.04}}, {"quantity": "saddle's energy from the gas", "definition": "The energy of the saddle less that of the reactants apart. It's negative where the saddle lies below the gas's level.", "eV": {"r²SCAN+rVV10": -0.11, "HSE06-D3(BJ)": -0.34, "rev-vdW-DF2": -0.15, "RPBE": 1.2, "ωB97M-V on a cluster": 0.04}, "agreement": "The slab's 3 methods with dispersion agree on the sign, and span 0.23 eV, or 209% of r²SCAN+rVV10's value. RPBE, without dispersion, has the opposite sign to r²SCAN+rVV10. ωB97M-V on a cluster has the opposite sign to r²SCAN+rVV10."}, {"quantity": "reverse barrier", "definition": "The energy of the saddle less that of the path's end.", "eV": {"r²SCAN+rVV10": 2.23, "HSE06-D3(BJ)": 2.34, "rev-vdW-DF2": 2.07, "RPBE": 1.81, "ωB97M-V on a cluster": 2.59}, "agreement": "The slab's 3 methods with dispersion span 0.27 eV, or 12% of r²SCAN+rVV10's value.", "zero_point_term_to_add_eV": {"r²SCAN+rVV10": -0.09}}, {"quantity": "largest rise", "definition": "Each method's own largest rise from one state to a later one, between the reactants and the products, among the states that it calculated. In r²SCAN+rVV10 it's from the path's start to the saddle.", "eV": {"r²SCAN+rVV10": 0.58, "HSE06-D3(BJ)": 0.61, "rev-vdW-DF2": 0.59, "RPBE": 1.2, "ωB97M-V on a cluster": 0.86}, "agreement": "The slab's 3 methods with dispersion span 0.03 eV, or 5% of r²SCAN+rVV10's value.", "zero_point_term_to_add_eV": {"r²SCAN+rVV10": -0.04}}, {"quantity": "adsorption energy", "definition": "The energy of the path's start less that of the reactants apart. It's negative where the gas binds, before it reacts. Only places near the reacting sites were searched.", "eV": {"r²SCAN+rVV10": -0.7, "HSE06-D3(BJ)": -0.95, "rev-vdW-DF2": -0.74, "RPBE": 0.37, "ωB97M-V on a cluster": -0.83}, "agreement": "The slab's 3 methods with dispersion agree on the sign, and span 0.25 eV, or 36% of r²SCAN+rVV10's value. RPBE, without dispersion, has the opposite sign to r²SCAN+rVV10."}, {"quantity": "reaction energy", "definition": "The energy of the path's end less that of the reactants apart. It's negative where the step releases energy. The product is the minimum in which this path ends, and may not be the lowest.", "eV": {"r²SCAN+rVV10": -2.34, "HSE06-D3(BJ)": -2.68, "rev-vdW-DF2": -2.22, "RPBE": -0.61, "ωB97M-V on a cluster": -2.55}, "agreement": "The slab's 3 methods with dispersion agree on the sign, and span 0.46 eV, or 20% of r²SCAN+rVV10's value. RPBE, without dispersion, has the same sign as r²SCAN+rVV10."}, {"quantity": "reaction energy to the lowest product found", "definition": "The same equation's energy, to the lowest product of a separate search over sites and conformers, which a learned potential proposed and DFT relaxed. No path to that product was calculated. This case's series take this value. Its route or site, before it relaxed: Si(SiH₃)₃ goes to a surface Si atom and SiH₃ to the other. In it Si2 is bonded to Si4, Si5, Si14 and Si84; Si5 is bonded to Si3, Si2, Si17 and Si83; Si83 is bonded to Si88, Si96, Si92 and Si5; Si84 is bonded to H87, H85, H86 and Si2.", "eV": {"r²SCAN+rVV10": -2.55, "HSE06-D3(BJ)": -2.89, "rev-vdW-DF2": -2.42, "RPBE": -0.82}, "agreement": "The slab's 3 methods with dispersion agree on the sign, and span 0.47 eV, or 18% of r²SCAN+rVV10's value. RPBE, without dispersion, has the same sign as r²SCAN+rVV10."}], "rate_constants": {"about": "log₁₀ of rates in s⁻¹ over one saddle at one site, by harmonic transition-state theory. Each takes its method's energies, and r²SCAN+rVV10's quantum vibrations of the atoms that the zero-point terms cover, with those under 50 cm⁻¹ raised to that. The spread is that of the methods with dispersion. It isn't the whole error, since tunnelling, other paths, anharmonic motion and the other atoms' entropy are left out. None is given where a barrier is too low for the theory, or from a molecule that the method binds by under 3kT. They haven't been checked against measurements, and aren't rates of growth or etching.", "tables": [{"of": "From the path's start over the saddle. The molecule can desorb instead, so this doesn't rank gases by how readily they react.", "rates": [{"celsius": 400, "log10_per_second": {"r²SCAN+rVV10": 8.5, "HSE06-D3(BJ)": 8.3, "rev-vdW-DF2": 8.4, "RPBE": null, "ωB97M-V on a cluster": 6.4}, "spread_in_decades": 2.1}, {"celsius": 600, "log10_per_second": {"r²SCAN+rVV10": 9.4, "HSE06-D3(BJ)": 9.3, "rev-vdW-DF2": 9.4, "RPBE": null, "ωB97M-V on a cluster": 7.8}, "spread_in_decades": 1.6}, {"celsius": 800, "log10_per_second": {"r²SCAN+rVV10": 10.0, "HSE06-D3(BJ)": 9.9, "rev-vdW-DF2": 10.0, "RPBE": null, "ωB97M-V on a cluster": 8.7}, "spread_in_decades": 1.3}, {"celsius": 1000, "log10_per_second": {"r²SCAN+rVV10": 10.4, "HSE06-D3(BJ)": 10.3, "rev-vdW-DF2": 10.4, "RPBE": null, "ωB97M-V on a cluster": 9.3}, "spread_in_decades": 1.1}]}, {"of": "Backwards from the path's end over the saddle.", "rates": [{"celsius": 400, "log10_per_second": {"r²SCAN+rVV10": -3.2, "HSE06-D3(BJ)": -4.0, "rev-vdW-DF2": -2.0, "RPBE": -0.1, "ωB97M-V on a cluster": -5.9}, "spread_in_decades": 3.9}, {"celsius": 600, "log10_per_second": {"r²SCAN+rVV10": 0.6, "HSE06-D3(BJ)": -0.1, "rev-vdW-DF2": 1.5, "RPBE": 2.9, "ωB97M-V on a cluster": -1.6}, "spread_in_decades": 3.1}, {"celsius": 800, "log10_per_second": {"r²SCAN+rVV10": 2.9, "HSE06-D3(BJ)": 2.4, "rev-vdW-DF2": 3.7, "RPBE": 4.8, "ωB97M-V on a cluster": 1.2}, "spread_in_decades": 2.5}, {"celsius": 1000, "log10_per_second": {"r²SCAN+rVV10": 4.5, "HSE06-D3(BJ)": 4.1, "rev-vdW-DF2": 5.1, "RPBE": 6.1, "ωB97M-V on a cluster": 3.1}, "spread_in_decades": 2.0}]}]}, "notes": ["HSE06-D3(BJ)'s exact exchange is on VASP's coarser grid (PRECFOCK = Fast). "], "states": {"about": "All of these are r²SCAN+rVV10's, unless a key names another method. An atom's number is its place in the cell, and a bonded neighbour is any atom within about 1.3 times the sum of the covalent radii, which at a saddle can be a mere contact. Energies count from the surface before the step, with any arriving gas far away. An imaginary wavenumber is from DFT's curvature along a direction that the optimiser's model gave, so its size is roughly a lower limit. Stiff vibrations are the harmonic ones above 1300 cm⁻¹, of the atoms around the reacting bonds alone. A slab's gap and edges are those of the whole thin slab at its k-points, surface states and underside included, so they aren't the material's own. Those points omit Γ, so they can overstate even the slab's gap, and serve only to compare states. Where a molecule has no bound empty level, its LUMO is a state of its box. The dipole is the whole cell's, and is positive where its positive end is on top. Bader's charges are left out where their basins were doubtful, and on a slab with covalent bonds between like atoms, where their signs can mislead. Hirshfeld's are on another scale, and are usually several times smaller. ", "in_order": [{"state": "the surface before the step", "is": "a minimum", "bonded_neighbours_Å": {"Si2": "Si5 2.28, Si4 2.37, Si14 2.41", "Si5": "Si2 2.28, Si17 2.32, Si3 2.34"}, "hirshfeld_charges_e": {"Si2": -0.07, "Si5": 0.1}, "gap_eV": {"r²SCAN+rVV10": 0.98, "HSE06-D3(BJ)": 1.4}, "band_edges_from_the_vacuum_eV": {"r²SCAN+rVV10": {"highest_filled": -5.14, "lowest_empty": -4.16}, "HSE06-D3(BJ)": {"highest_filled": -5.37, "lowest_empty": -3.97}}, "dipole_e_Å": -0.07}, {"state": "the arriving gas", "is": "a molecule of Si₅H₁₂", "lengths_Å": {"Si83–Si84": 2.33}, "stiff_vibrations_per_cm": [2203, 2212, 2215, 2216], "bonded_neighbours_Å": {"Si83": "Si84 2.33, Si96 2.33, Si88 2.33, Si92 2.33", "Si84": "H86 1.48, H85 1.48, H87 1.48, Si83 2.33"}, "hirshfeld_charges_e": {"Si83": 0.01, "Si84": 0.21}, "homo_lumo_gap_eV": {"r²SCAN+rVV10": 6.25, "HSE06-D3(BJ)": 6.85}}, {"state": "the path's start", "is": "a minimum", "energy_eV": -0.7, "lengths_Å": {"Si83–Si5": 3.81, "Si84–Si2": 3.14, "Si83–Si84": 2.32}, "stiff_vibrations_per_cm": [1801, 2204, 2208, 2227], "bonded_neighbours_Å": {"Si2": "H85 1.80, Si5 2.32, Si14 2.34, Si4 2.35", "Si5": "Si2 2.32, Si3 2.37, Si17 2.38", "Si83": "Si84 2.32, Si88 2.34, Si92 2.34, Si96 2.35", "Si84": "H87 1.48, H86 1.48, H85 1.56, Si83 2.32"}, "hirshfeld_charges_e": {"Si2": 0.1, "Si5": -0.08, "Si83": 0.01, "Si84": 0.25}, "gap_eV": {"r²SCAN+rVV10": 1.37, "HSE06-D3(BJ)": 1.8}, "dipole_e_Å": 0.2, "other_bonds_since_the_reactants": "Si2–H85 formed"}, {"state": "the saddle", "is": "a saddle", "energy_eV": -0.11, "lengths_Å": {"Si83–Si5": 2.64, "Si84–Si2": 2.4, "Si83–Si84": 2.53}, "angles_deg": {"Si84–Si83–Si5": 80, "Si83–Si84–Si2": 92}, "stiff_vibrations_per_cm": [1324, 2165, 2192, 2217], "bonded_neighbours_Å": {"Si2": "H85 1.68, Si4 2.34, Si5 2.35, Si14 2.35, Si84 2.40", "Si5": "Si2 2.35, Si3 2.37, Si17 2.40, Si83 2.64", "Si83": "Si88 2.34, Si92 2.36, Si96 2.43, Si84 2.53, Si5 2.64", "Si84": "H86 1.48, H87 1.49, H85 1.73, Si2 2.40, Si83 2.53"}, "hirshfeld_charges_e": {"Si2": 0.05, "Si5": 0.0, "Si83": 0.0, "Si84": 0.17}, "gap_eV": {"r²SCAN+rVV10": 1.4, "HSE06-D3(BJ)": 1.8}, "dipole_e_Å": -0.17, "other_bonds_since_the_reactants": "Si2–H85 formed"}, {"state": "the path's end", "is": "a minimum", "energy_eV": -2.34, "lengths_Å": {"Si83–Si5": 2.42, "Si84–Si2": 2.36, "Si83–Si84": 4.18}, "stiff_vibrations_per_cm": [2197, 2215, 2231, 2265], "bonded_neighbours_Å": {"Si2": "Si4 2.35, Si84 2.36, Si14 2.36, Si5 2.36", "Si5": "Si3 2.36, Si2 2.36, Si17 2.39, Si83 2.42", "Si83": "Si88 2.35, Si92 2.36, Si96 2.36, Si5 2.42", "Si84": "H85 1.47, H87 1.48, H86 1.49, Si2 2.36"}, "hirshfeld_charges_e": {"Si2": 0.0, "Si5": 0.02, "Si83": 0.01, "Si84": 0.2}, "gap_eV": {"r²SCAN+rVV10": 2.05, "HSE06-D3(BJ)": 2.48}, "dipole_e_Å": -0.12}]}, "structures": {"about": "Positions in Å of the reacting groups and the atoms that hold them, with the vacuum along +z. The slab is periodic in its plane, so two bonded atoms may be printed a cell apart. The minima and saddles are r²SCAN+rVV10's.", "the path's start": "Si2 4.00 1.62 14.59; Si3 7.61 1.41 14.83; Si4 1.93 2.71 14.84; Si5 5.82 2.93 15.16; Si14 3.86 -0.03 12.94; Si17 5.76 4.03 13.05; Si83 5.15 1.82 18.74; Si84 3.75 0.45 17.49; H85 4.00 0.45 15.95; H86 3.90 -0.99 17.82; H87 2.33 0.85 17.61; Si88 7.42 1.27 18.81; H89 7.85 1.50 20.22; H90 7.65 -0.16 18.48; H91 8.22 2.14 17.93; Si92 4.72 4.11 18.59; H93 5.87 4.84 18.01; H94 3.49 4.34 17.80; H95 4.48 4.61 19.97; Si96 4.35 1.19 20.86; H97 4.59 -0.25 21.14; H98 5.07 2.00 21.88; H99 2.89 1.46 20.98", "the saddle": "Si2 3.83 1.40 14.77; Si3 7.63 1.41 14.89; Si4 1.89 2.71 14.87; Si5 5.71 2.78 15.06; Si14 3.84 -0.04 12.91; Si17 5.79 4.06 13.03; Si83 5.23 2.94 17.65; Si84 3.89 0.86 17.10; H85 3.49 0.01 15.66; H86 4.70 -0.29 17.57; H87 2.51 0.74 17.64; Si88 7.19 2.11 18.62; H89 7.28 2.65 20.00; H90 7.16 0.62 18.70; H91 8.41 2.51 17.88; Si92 5.26 5.22 18.28; H93 5.89 6.16 17.33; H94 3.87 5.69 18.56; H95 6.01 5.27 19.56; Si96 3.91 2.53 19.66; H97 3.88 1.09 20.04; H98 4.49 3.29 20.80; H99 2.51 2.96 19.45", "the path's end": "Si2 3.86 1.36 14.92; Si3 7.67 1.38 14.88; Si4 1.93 2.70 14.88; Si5 5.76 2.76 15.04; Si14 3.86 0.00 12.99; Si17 5.76 4.09 13.06; Si83 5.88 3.70 17.27; Si84 3.92 0.02 16.86; H85 3.79 -1.42 16.56; H86 5.24 0.22 17.52; H87 2.83 0.39 17.79; Si88 7.90 3.26 18.39; H89 7.54 3.17 19.83; H90 8.55 1.99 17.99; H91 8.87 4.37 18.23; Si92 5.53 5.88 18.09; H93 5.99 7.03 17.28; H94 4.11 6.10 18.46; H95 6.33 5.87 19.35; Si96 4.38 2.90 18.91; H97 4.71 1.58 19.49; H98 4.50 3.90 20.00; H99 2.97 2.90 18.44"}, "run_times": ["relaxations with the learned potential PET-MAD and D3(BJ) (82 atoms): 22 s on 8 vCPUs (AMD EPYC).", "search for the step's paths with the learned potential PET-MAD and D3(BJ), 2 runs (99 atoms): 3,090 to 7,254 s each on 16 vCPUs (AMD EPYC).", "search for the lowest product with the learned potential PET-MAD and D3(BJ) (99 atoms): 511 s on 16 vCPUs (AMD EPYC).", "single points of a molecule or a capped cluster in HSE06-D3(BJ), ωB97M-V, r²SCAN+rVV10, in a triple-zeta basis, in PySCF, 2 runs (17 to 18 atoms): 86 to 135 s each on 8 vCPUs (AMD EPYC, Intel Xeon).", "single points of a molecule or a capped cluster in HSE06-D3(BJ), ωB97M-V, r²SCAN+rVV10, in a triple-zeta basis, in PySCF, 3 runs (35 atoms): 432 to 453 s each on 16 vCPUs (AMD EPYC)."]}